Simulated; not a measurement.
{"formula": "Cs2Sc2NpTe6", "space_group": "C2/m", "property": "Mössbauer parameters", "of": {"nucleus": "237Np"}, "method": {"name": "r²SCAN+rVV10", "program": "dft", "known_error": "In our tests its isomer shifts missed 6 measured ones by 6 mm/s on average, of a range of 92."}, "notes": ["The parameters are for atoms at rest. They are calculated with harder PAW data than usual. Velocities are for the γ ray of 59.54 keV. The coupling is eQVzz, for the ground level's tabulated quadrupole moment Q of +3886 mb (Stone, IAEA, INDC(NDS)-0833, 2021).", "The isomer shift is against NpAl₂, from the density at the nucleus by a straight line that is fitted to the measured shifts of 6 sites. So few sites, of which only one is in a metal, make the known error itself unsure. The one of Np(VI) was missed by 16 mm/s when it was left out of the fit. We haven't compared this nucleus's calculated couplings with measured ones.", "Spin–orbit coupling is left out, which can move the gradients at and beside Np and Te. In our tests it moved some heavy elements' by next to nothing, and Bi's in Bi₂Se₃ by over half.", "The gradients are those of the magnetic state, whose order, uneven filling of the orbitals or slight distortion can give a site a gradient or an asymmetry that the structure's symmetry forbids.", "The remaining notes are on the crystal's structure and ground state.", "A partly filled 5f shell has several states in r²SCAN, and a calculation can end in one that is up to 0.1 eV per atom above the lowest, with another gap and another ranking of the magnetic orders.", "The ground state's moments on neptunium are the spins alone, without the orbital moments that spin–orbit coupling brings. The real moments on neptunium, and their order, may be quite different, or they may vanish.", "With moments on an open 5f shell, the gap in r²SCAN+rVV10 was typically one to two thirds of HSE06's in our tests, both without spin–orbit coupling, which may narrow them.", "With spin–orbit coupling a gap in r²SCAN+rVV10 is usually too narrow, so it needn't be nearer the real one than the gap without.", "r²SCAN+rVV10 can choose the wrong magnetic order, or give one to a crystal that really has none."], "caution": "The crystal's structure or ground state is in some doubt; see the notes after the results.", "values": {"sites": {"Np": {"isomer_shift_mm_per_s": 4, "quadrupole_coupling_mm_per_s": null}}}, "structure": {"cell": {"a": 7.393, "b": 12.86, "c": 9.371, "beta": 104.96}, "sites": [["Cs", "4g", 0, 0.1638, 0], ["Sc", "4h", 0, 0.3324, 0.5], ["Np", "2c", 0, 0, 0.5], ["Te", "4i", 0.2857, 0, 0.3153], ["Te", "8j", 0.2334, 0.1703, 0.6849]], "relaxed_in": "r²SCAN+rVV10", "starting_structure": "a calculated one from the Alexandria database"}, "ground_state": {"method": "r²SCAN+rVV10", "program": "dft", "energy_above_hull_meV_per_atom": 26, "magnetic_order": "antiferromagnetic"}, "notes_on_the_results": {"notes": ["At Np the calculation gives a quadrupole coupling eQVzz of +6.10 mm/s, from Vzz = +3.12 at 60° to its shortest bond (to Te) and η = 0.21, with Vzz in 10²¹ V/m².", "No quadrupole coupling is given as a value, since the f shell may be partly filled, and this calculation can't be relied on for which of its orbitals are filled.", "No hyperfine field is given, since at Np it usually comes mostly from the 5f electrons' orbital moment, which needs spin–orbit coupling.", "The remaining notes are on the crystal's structure and ground state.", "The ground state's band edges weren't searched for again with spin–orbit coupling, so its gap with that may be too wide."]}, "run_times": {"this_property": ["r²SCAN+rVV10 single point with electric field gradients (22 atoms, 60 k-points, spin-polarised, 800 eV cutoff): 12 min on 32 vCPUs (Intel Xeon)."]}}